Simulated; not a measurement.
{"formula": "Ta3As", "space_group": "I-4", "property": "Bader charges", "method": {"name": "r²SCAN, with Bader's analysis of the density", "program": "our DFT code", "known_error": "In our tests on over 100 crystals, our DFT code's and VASP's mean charges of an element differed by 0.01 e in the median, and by about 0.3 e at most, in perchlorates, where our DFT code's match a calculation with all the electrons."}, "notes": ["Sites are numbered by element in the order of the structure's list, and are given only where an element's atoms differ by 0.05 e or more.", "A Bader charge is not an oxidation state: in a salt it's usually smaller, and in an alloy it also counts how the atoms share the space.", "Our own script averages the atoms' charges, and gives any maximum of the density on a bond between two like atoms of a non-metal or metalloid to those atoms.", "Electrons between the atoms, as in an electride, count as an atom's unless the density has a maximum there.", "The values leave out spin–orbit coupling."], "structure": {"cell": {"a": 10.344, "c": 5.12}, "sites": [["Ta", "8g", 0.0144, 0.1444, 0.2395], ["Ta", "8g", 0.0849, 0.5968, 0.0159], ["Ta", "8g", 0.1904, 0.7159, 0.4965], ["As", "8g", 0.0255, 0.2092, 0.7401]], "relaxed_in": "r²SCAN", "starting_structure": "a calculated one from the Alexandria database"}, "values": {"mean_charges_e": {"Ta": 0.53, "As": -1.58}, "charges_of_unlike_sites_e": {"Ta1": 0.67, "Ta2": 0.46, "Ta3": 0.46}, "mean_basin_volumes_Å3": {"Ta": 16.6, "As": 18.7}}, "ground_state": {"method": "r²SCAN", "program": "our DFT code", "energy_above_hull_meV_per_atom": 19, "magnetic_order": "none"}, "notes_on_the_results": {"notes": ["The remaining notes are on the crystal's structure and ground state.", "The crystal lies 19 meV per atom above another structure of this formula, one from the Materials Project in space group P4_2/n."]}, "run_times": {"this_property": ["Our DFT code, r²SCAN single point with Bader charges (16 atoms, 320 k-points): 98 s on 16 vCPUs (Intel Xeon)."]}}